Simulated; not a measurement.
{"formula": "CrMn4Co3", "space_group": "P4/mmm", "property": "electric field gradients and quadrupole couplings", "method": {"name": "r²SCAN", "program": "dft", "known_error": "In our tests on 74 crystals, none a known magnet or with a U, 83 quadrupole couplings lay typically 10% from the measured ones, but small ones can be far off, and in four salts with nearly degenerate d orbitals Fe's Mössbauer splittings were mostly 1.6 to 3 times too large."}, "notes": ["The gradients are for atoms at rest. Vzz is the tensor's principal value of largest size. A coupling is the size of eQVzz/h, for the isotope's tabulated quadrupole moment Q (Stone, IAEA, INDC(NDS)-0833, 2021). A site's number counts its element's sites in the structure's order.", "The gradients are those of the magnetic state, whose order, uneven filling of the orbitals or slight distortion can give a site a gradient or an asymmetry that the structure's symmetry forbids. Where it makes a site's atoms differ, the largest is given. An NQR line leaves out the hyperfine field of that order, which would split it.", "The remaining notes are on the crystal's structure and ground state.", "r²SCAN puts the magnetic metals Cr, Fe and Co too low in energy beside many of their compounds, so one that has been made can seem unstable, most of all where that element is among its competing phases.", "r²SCAN can give a metal moments that are too large, or that the real one lacks, and can choose the wrong order.", "r²SCAN's large moments on Mn made several metals' volumes over 5% too large in our tests."], "caution": "Some of these results are doubtful; see the notes after them.", "structure": {"cell": {"a": 2.897, "c": 11.463}, "sites": [["Cr", "1a", 0, 0, 0], ["Mn", "2h", 0.5, 0.5, 0.1348], ["Mn", "2h", 0.5, 0.5, 0.3783], ["Co", "1b", 0, 0, 0.5], ["Co", "2g", 0, 0, 0.2543]], "relaxed_in": "r²SCAN", "starting_structure": "a calculated one from the Alexandria database"}, "values": {"sites": {"Cr": {"Vzz_1e21_V_per_m2": -1.11, "asymmetry": 0.0, "isotope": "53Cr", "quadrupole_coupling_size_MHz": 4.02, "highest_NQR_line_MHz": 2.01}, "Mn1": {"Vzz_1e21_V_per_m2": 1.01, "asymmetry": 0.0, "isotope": "55Mn", "quadrupole_coupling_size_MHz": 8.05, "highest_NQR_line_MHz": 2.42}, "Mn2": {"Vzz_1e21_V_per_m2": -0.66, "asymmetry": 0.0, "isotope": "55Mn", "quadrupole_coupling_size_MHz": 5.25, "highest_NQR_line_MHz": 1.57}, "Co1": {"Vzz_1e21_V_per_m2": -2.68, "asymmetry": 0.0, "Vzz_axis": "along c", "isotope": "59Co", "quadrupole_coupling_size_MHz": 27.3, "highest_NQR_line_MHz": 5.84}, "Co2": {"Vzz_1e21_V_per_m2": 0.56, "asymmetry": 0.0, "Vzz_axis": "along c", "isotope": "59Co", "quadrupole_coupling_size_MHz": 5.73, "highest_NQR_line_MHz": 1.23}}}, "ground_state": {"method": "r²SCAN", "program": "dft", "energy_above_hull_meV_per_atom": 46, "magnetic_order": "ferrimagnetic"}, "notes_on_the_results": {"notes": ["By Löwdin's projections, Co1's d orbitals hold 7.86 electrons, and dxy + dx²−y² − (dxz + dyz)/2 − dz² is −0.07, with z along the axis of Vzz; Co2's d orbitals hold 7.86 electrons, and dxy + dx²−y² − (dxz + dyz)/2 − dz² is 0.00, with z along the axis of Vzz. These counts move charge from anions to cations, so they compare only between sites with like neighbours, and to about 0.03 electron. A positive imbalance makes Vzz more positive, but uneven p orbitals, which aren't counted, often outweigh it.", "At Cr, Mn1 and Mn2, a coarser mesh of k-points may change the gradient by up to a quarter, or by 0.04 × 10²¹ V/m² where it is small."]}, "run_times": {"this_property": ["r²SCAN single point with electric field gradients, 2 runs (8 atoms, spin-polarised): 47 s (1,936 k-points) and 73 s (3,920 k-points) on 16 vCPUs.", "r²SCAN single point (8 atoms, 864 k-points, spin-polarised): 82 s on 4 vCPUs (AMD EPYC).", "Together these used 37 vCPU-minutes."]}}